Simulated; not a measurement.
{"formula": "TaMo4S10", "space_group": "P1", "property": "surface energy and work function", "of": {"face": "(0 1 0)", "terminations": ["5 S, with TaMo4 at 1.54 Å beneath it as cut", "5 S, with TaMo4 at 1.54 Å beneath it as cut"]}, "method": {"name": "r²SCAN+rVV10 on a slab", "program": "dft", "known_error": "In our r²SCAN tests, work functions were 0.2 eV too low on average and up to 0.7 (37 faces of 16 crystals), and five elements' mean surface energies within 21% of measurement; compounds' are untested."}, "notes": ["The surface stress is rough: in our test on one face of a metal, it went from 0.8 to 1.9 N/m with the mesh and the thickness.", "Layers, chains or molecules can stay where they began, with forces under the limit, so the outer atoms' moves are unsure.", "The cut breaks no bond between nearest neighbours.", "The slab's two sides end in the same planes, but their atoms may lie differently, so its energy and stress are their means, and any pair of numbers has one for each.", "The slab is bare and stoichiometric. A learned potential (PET-OMat) chose its cut, and r²SCAN+rVV10 relaxed it from the crystal's own positions, with its middle held. A reconstruction may have been missed, and no other thickness was tried.", "The values leave out spin–orbit coupling."], "structure": {"cell": {"a": 5.572, "b": 6.331, "c": 8.512, "alpha": 73.29, "beta": 70.9, "gamma": 81.59}, "sites": [["Ta", "1a", 0, 0, 0], ["Mo", "1a", 0.205, 0.9998, 0.5972], ["Mo", "1a", 0.4001, 0, 0.2022], ["Mo", "1a", 0.602, 0.9999, 0.7978], ["Mo", "1a", 0.8022, 0.9999, 0.4028], ["S", "1a", 0.0513, 0.2552, 0.1527], ["S", "1a", 0.0853, 0.7444, 0.2548], ["S", "1a", 0.2549, 0.2552, 0.7453], ["S", "1a", 0.2887, 0.7444, 0.8472], ["S", "1a", 0.454, 0.2531, 0.3489], ["S", "1a", 0.4879, 0.7464, 0.4499], ["S", "1a", 0.6456, 0.255, 0.949], ["S", "1a", 0.6792, 0.7444, 0.051], ["S", "1a", 0.8534, 0.253, 0.5501], ["S", "1a", 0.887, 0.7463, 0.6513]], "relaxed_in": "r²SCAN+rVV10", "starting_structure": "a calculated one from the Materials Project", "slab": {"atoms": 30, "thickness_A": 12.1, "surface_cell": {"a": 5.57, "b": 8.51, "gamma": 109.1}}}, "values": {"mean_surface_energy_J_per_m2": 0.22, "cleavage_energy_meV_per_A2": 27.3, "work_function_eV": [6.12, 6.12], "mean_tensile_surface_stress_averaged_over_directions_N_per_m": 0.1, "outer_atoms_move_out_from_slab_middle_A": [{"S": 0.0}, {"S": 0.0}]}, "ground_state": {"method": "r²SCAN+rVV10", "program": "dft", "energy_above_hull_meV_per_atom": 1, "magnetic_order": "none"}, "notes_on_the_results": {"notes": ["The remaining notes are on the crystal's structure and ground state.", "The ground state's Fermi level lies about 0.9 eV below a gap of about 0.7 eV, with 1 hole between them for every 15 atoms."]}, "run_times": {"this_property": ["The learned potential PET-OMat, first guess at the structure, which DFT may not use (15 atoms): 12 s on 4 vCPUs (AMD EPYC).", "The learned potential PET-OMat, screening and relaxations of candidate slabs (at most 112 atoms, 19 faces): 4.8 min on 16 vCPUs (Intel Xeon).", "r²SCAN+rVV10 relaxation in a fixed cell (30 atoms, 35 k-points, cell with vacuum, 4 steps): 58 s on 16 vCPUs (Intel Xeon).", "r²SCAN+rVV10 single point, 2 runs: 48 s (15 atoms, 770 k-points) and 2.1 min (30 atoms, 70 k-points, cell with vacuum) on 16 vCPUs.", "Together these used 2.3 vCPU-hours."]}}